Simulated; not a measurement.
{"formula": "Tl2PbHfCl8", "space_group": "P2/m", "property": "electric field gradients and quadrupole couplings", "method": {"name": "r²SCAN+rVV10", "program": "dft", "known_error": "In our tests on 74 crystals, 83 quadrupole couplings of various elements lay typically 10% from the measured ones, and within 25% four times in five, though small ones can be far off."}, "notes": ["The gradients are for atoms at rest. Vzz is the tensor's principal value of largest size. A coupling is the size of eQVzz/h, for the isotope's tabulated quadrupole moment Q (Stone, IAEA, INDC(NDS)-0833, 2021). A site's number counts its element's sites in the structure's order.", "Spin–orbit coupling is left out, which can move the gradients at and beside Tl, Pb and Hf. In our tests it moved some heavy elements' by next to nothing, and Bi's in Bi₂Se₃ by over half.", "We haven't compared a gradient at Tl and Pb with measurement, so the known error doesn't cover it.", "The remaining notes are on the crystal's structure and ground state.", "The gap of a halide in r²SCAN+rVV10 is typically 25 to 35% too narrow, by our tests.", "With spin–orbit coupling a gap in r²SCAN+rVV10 is usually too narrow, so it needn't be nearer the real one than the gap without."], "values": {"sites": {"Tl": {"Vzz_1e21_V_per_m2": 11.0, "asymmetry": 0.25}, "Pb": {"Vzz_1e21_V_per_m2": -23.9, "asymmetry": 0.69}, "Hf": {"Vzz_1e21_V_per_m2": -12.9, "asymmetry": 0.36, "isotope": "177Hf", "quadrupole_coupling_size_MHz": 1051, "highest_NQR_line_MHz": 222}, "Cl1": {"Vzz_1e21_V_per_m2": 7.28, "asymmetry": 0.4, "Vzz_axis": "towards a neighbouring Pb", "isotope": "35Cl", "quadrupole_coupling_size_MHz": 14.4, "highest_NQR_line_MHz": 7.39}, "Cl2": {"Vzz_1e21_V_per_m2": 6.44, "asymmetry": 0.12, "Vzz_axis": "towards a neighbouring Hf", "isotope": "35Cl", "quadrupole_coupling_size_MHz": 12.7, "highest_NQR_line_MHz": 6.38}, "Cl3": {"Vzz_1e21_V_per_m2": -7.38, "asymmetry": 0.55, "Vzz_axis": "at 83° to its shortest bond (to Hf)", "isotope": "35Cl", "quadrupole_coupling_size_MHz": 14.6, "highest_NQR_line_MHz": 7.65}}}, "structure": {"cell": {"a": 6.03, "b": 8.279, "c": 7.542, "beta": 88.13}, "sites": [["Tl", "2i", 0, 0.2587, 0], ["Pb", "1g", 0.5, 0, 0.5], ["Hf", "1h", 0.5, 0.5, 0.5], ["Cl", "2m", 0.2443, 0, 0.1931], ["Cl", "2n", 0.3197, 0.5, 0.2185], ["Cl", "4o", 0.2465, 0.2866, 0.6144]], "relaxed_in": "r²SCAN+rVV10", "starting_structure": "a calculated one from the Alexandria database"}, "ground_state": {"method": "r²SCAN+rVV10", "program": "dft", "energy_above_hull_meV_per_atom": 108, "magnetic_order": "none"}, "notes_on_the_results": {"notes": ["By Löwdin's projections, Cl1's p orbital along the axis of Vzz holds 1.72 electrons, and the two across it 1.89 each on average; Cl2's p orbital along the axis of Vzz holds 1.72 electrons, and the two across it 1.84 each on average; Cl3's p orbital along the axis of Vzz holds 1.88 electrons, and the two across it 1.76 each on average. These counts move charge from anions to cations, so they compare only between sites with like neighbours, and to about 0.03 electron. In our tests an imbalance of under 0.2 electron followed the gradient poorly."]}, "run_times": {"this_property": ["r²SCAN+rVV10 single point with electric field gradients (12 atoms, 108 k-points): 10 s on 16 vCPUs (Intel Xeon).", "r²SCAN+rVV10 single point (12 atoms, 108 k-points): 24 s on 16 vCPUs (Intel Xeon).", "Together these used 9.1 vCPU-minutes."]}}